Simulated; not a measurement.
{"formula": "Mn2FeAuN", "space_group": "P4/mmm", "property": "magnetocrystalline anisotropy and orbital moments", "method": {"name": "r²SCAN with spin–orbit coupling, in the projected form, by second variation, summed by tetrahedra, without the spins' canting", "program": "dft", "known_error": "On 20 ferromagnetic metals in our tests, given their measured structures and orders, it had the measured easy direction for 16 and the anisotropy constant within a factor of two for 10, but another order can reverse its sign. r²SCAN has no unique form for spins that can tilt. On 60 random magnets with small cells, in the DFT code but with smearing, older PAW data and coarser k-meshes, the spin–orbit part in its multicollinear form, which we trust less, differed from the projected form's by a median of 21%, and had the other sign for 6."}, "notes": ["The anisotropy field is 2K/M, the magnetic hardness is √(K/μ₀M²), and the bound on the energy product is for a coercivity as large as that field.", "With so heavy an element, second variation can be a third off a self-consistent result.", "The anisotropy is for 0 K, and includes the dipolar energy. We haven't tested the orbital moments against measurements.", "The remaining notes are on the crystal's structure and ground state.", "r²SCAN can give a metal moments that are too large, or that the real one lacks, and can choose the wrong order.", "r²SCAN's large moments on Mn made several metals' volumes over 5% too large in our tests.", "r²SCAN puts the magnetic metals Cr, Fe and Co too low in energy beside many of their compounds, so this crystal's energy above the hull may be too high."], "structure": {"cell": {"a": 4.058, "c": 3.793}, "sites": [["Mn", "2e", 0, 0.5, 0.5], ["Fe", "1a", 0, 0, 0], ["Au", "1c", 0.5, 0.5, 0], ["N", "1b", 0, 0, 0.5]], "relaxed_in": "r²SCAN", "starting_structure": "a calculated one from the Alexandria database"}, "values": {"anisotropy_constant_MJ_per_m3": 2.74, "anisotropy_energy_meV_per_magnetic_atom": 0.36, "easy_axis": "c", "direction_is_clear_of_the_k_point_error": true, "anisotropy_field_T": 3.8, "magnetic_hardness_parameter": 1.01, "bound_on_the_energy_product_kJ_per_m3": 669, "spin_magnetisation_T": 1.83, "orbital_moments_μB": {"spins along c": {"Mn": 0.01, "Fe": 0.037, "Au": 0.066, "N": -0.002}, "spins along a": {"Mn": 0.019, "Fe": 0.057, "Au": 0.061, "N": -0.003}}}, "ground_state": {"method": "r²SCAN", "program": "dft", "energy_above_hull_meV_per_atom": 27, "magnetic_order": "ferromagnetic"}, "notes_on_the_results": {"notes": ["Spin–orbit coupling is added to the collinear state by second variation. In r²SCAN the spin moments within atomic spheres are Mn 3.29, Fe 2.42, Au 0.09, N −0.03 μB. The magnetic atoms are taken to be those of Mn and Fe.", "The easy axis is c. Spins at right angles to it, along a, cost 0.356 meV per magnetic atom more, so K = 2.74 MJ/m³, to within about 0.04 from the k-points and how they are summed.", "In meV per magnetic atom, the energy along a less that along c is made of +0.359 from spin–orbit coupling in second variation with smearing, +0.011 from removing the smearing and −0.014 from the dipolar fields between the atoms (without a sample's shape). Half the change in each element's spin–orbit energy is Mn −0.010, Fe −0.123, Au +0.472, N −0.002. That splits what two elements cause together equally between them, and would add up to the first part if second order were exact.", "Orbital moments are means over a site's atoms, projected on orthogonalised (Löwdin) atomic orbitals, in second variation, and positive where parallel to the atom's spin.", "The dipolar part is summed over the spin density of the run without spin–orbit coupling. It leaves out each atom's field on itself, taking an atom to be all the points that lie nearest to it. With touching spheres as the atoms, it would be −0.012 meV per magnetic atom, in place of −0.014.", "In its projected form, r²SCAN sees the spin density only along the direction that is being tested, so a tilt of the spins away from that direction has no exchange field. Symmetry lets the spins cant when they lie along some of these directions. The projected form leaves out the energy of that canting, which can exceed the whole anisotropy, and reverse its sign.", "The finest k-mesh has 5,488 points. The directions' energies are summed on it by tetrahedra, which have no smearing but converge more slowly with the k-mesh. The density, the spin and orbital moments and the elements' shares have a Gaussian smearing of 0.1 eV. The PAW data and the cutoff, of 561 eV, are the defaults of the DFT code."]}, "run_times": {"this_property": ["r²SCAN single point (5 atoms, 686 k-points, spin-polarised): 36 s on 4 vCPUs (Intel Xeon).", "NumPy and SciPy, dipolar sum over the spin density: 4 s on 4 vCPUs (Intel Xeon).", "r²SCAN single point with force-theorem magnetic anisotropy, continued from the converged state (5 atoms, 686 k-points, 5,488-point k-mesh for the non-self-consistent bands, spin-polarised): 5.0 min on 4 vCPUs (Intel Xeon).", "Together these used 23 vCPU-minutes."]}}